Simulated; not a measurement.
{"formula": "YZrFe6B4", "space_group": "Pmmm", "property": "magnetic moments under pressure", "method": {"name": "r²SCAN, from cells of slightly less and more volume with the shape and atoms relaxed, at 0 K", "program": "dft", "known_error": "In our tests of r²SCAN on three strongly magnetic metals, the net moment's fall with pressure was within 12% of the measured one in two of them, but three times too small in YFe₂, and in 29 crystals whose d ln m/d ln V was 1 or more, another meta-GGA found no magnetic order in half, and typically differed by a factor of two in the rest."}, "notes": ["The remaining notes are on the crystal's structure and ground state.", "r²SCAN puts the magnetic metals Cr, Fe and Co too low in energy beside many of their compounds, so one that has been made can seem unstable, most of all where that element is among its competing phases.", "r²SCAN can give a metal moments that are too large, or that the real one lacks, and can choose the wrong order."], "values": {"log_moment_slope_with_log_volume": 1.71, "hydrostatic_bulk_modulus_GPa": 191}, "structure": {"cell": {"a": 3.241, "b": 4.872, "c": 8.416}, "sites": [["Y", "1a", 0, 0, 0], ["Zr", "1g", 0, 0.5, 0.5], ["Fe", "1d", 0.5, 0, 0.5], ["Fe", "1f", 0.5, 0.5, 0], ["Fe", "4v", 0.5, 0.2522, 0.2555], ["B", "2q", 0, 0, 0.3397], ["B", "2r", 0, 0.5, 0.1719]], "relaxed_in": "r²SCAN", "starting_structure": "a calculated one, made by putting other elements into a structure from the Materials Project or the Crystallography Open Database and relaxing it with the learned potential PET-OMat"}, "ground_state": {"method": "r²SCAN", "program": "dft", "energy_above_hull_meV_per_atom": 170, "magnetic_order": "ferromagnetic"}, "notes_on_the_results": {"notes": ["With 2% less and more volume (steps of 0.02 in ln V), and the shape and atoms relaxed, in the same magnetic order, the pressure changes by +3.95 and −3.68 GPa, which is a bulk modulus of 191 GPa. Each 1% of volume changes a by 0.46%, b by 0.27% and c by 0.26%.", "The integral of the spin density's size, which is 1.15 μB per atom, changes by −3.52% when squeezed and by +3.34% when stretched, so d ln m/d ln V is 1.71. The net moment changes by −0.246 and +0.225 μB per formula unit."]}, "run_times": {"this_property": ["r²SCAN relaxation in a fixed cell, 8 runs (12 atoms, 650 k-points, spin-polarised): from 34 s to 75 s (both of those: 3 steps) on 16 vCPUs, summing to 7.5 min."]}}